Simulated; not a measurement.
{"formula": "Na2TiF6", "space_group": "P321", "property": "Seebeck coefficient against doping and temperature", "of": {"carriers": "holes"}, "method": {"name": "Boltzmann equation at a constant relaxation time, on HSE06's bands with spin–orbit coupling, as our own script fitted them to its levels and r²SCAN's", "program": "The DFT code and BoltzTraP2 26.3.1", "known_error": "In our only tests with gaps over 1 eV in r²SCAN, on three oxides and TiCoSb, whose gaps reach 2.2 eV, it fell short of all 14 measured coefficients, typically by a third."}, "notes": ["BoltzTraP2 interpolated the bands from 23 k-points that symmetry leaves distinct, and misses further points near the edges by about 1 meV.", "Each mass is that of one parabolic band with as many holes and the same conductivity or Seebeck coefficient.", "The values without an axis are for grains of all orientations side by side.", "While one sign of carrier conducts, the coefficient depends on how the relaxation time changes with energy, and not on its length. The second set of values has scattering in proportion to the density of states, which in doped crystals missed measurements by more, nearly always falling short, and sometimes had the wrong sign.", "Doping only moves the Fermi level in the static crystal's bands, which is crude at 10²¹ per cm³. Phonon drag and polarons are left out, and whether the crystal can be so doped or so heated isn't calculated.", "The remaining notes are on the crystal's structure and ground state.", "The gap of a halide in r²SCAN is typically 25 to 35% too narrow, by our tests."], "caution": "Some of these results are doubtful; see the notes after them.", "structure": {"cell": {"a": 9.163, "c": 5.076}, "sites": [["Na", "3e", 0.3724, 0, 0], ["Na", "3f", 0.708, 0, 0.5], ["Ti", "1a", 0, 0, 0], ["Ti", "2d", "1/3", "2/3", 0.5001], ["F", "6g", 0.0837, 0.1933, 0.7898], ["F", "6g", 0.1407, 0.5904, 0.7108], ["F", "6g", 0.2252, 0.4728, 0.2897]], "relaxed_in": "r²SCAN", "starting_structure": "a calculated one from the Materials Project"}, "values": {"net_doping_per_cm3": [1e+18, 1e+19, 1e+20, 1e+21], "seebeck_coefficient_microvolt_per_K": {"300 K": [844, 645, 447, 247], "600 K": [894, 696, 498, 299], "900 K": [939, 741, 543, 345]}, "seebeck_coefficient_with_scattering_by_density_of_states_microvolt_per_K": {"300 K": [837, 638, 440, 242], "600 K": [914, 716, 518, 320], "900 K": [971, 773, 575, 378]}, "seebeck_coefficient_by_axis_microvolt_per_K": {"a": {"300 K": [867, 669, 470, 272], "600 K": [909, 710, 512, 313], "900 K": [943, 746, 547, 349]}, "c": {"300 K": [835, 637, 438, 238], "600 K": [888, 690, 491, 292], "900 K": [937, 739, 541, 344]}}, "conductivity_over_relaxation_time_1e18_per_ohm_m_s": {"300 K": [0.00037, 0.0037, 0.037, 0.35], "600 K": [0.0002, 0.002, 0.02, 0.19], "900 K": [0.00015, 0.0015, 0.015, 0.15]}, "conductivity_over_relaxation_time_by_axis_1e18_per_ohm_m_s": {"a": {"300 K": [0.00014, 0.0014, 0.014, 0.14], "600 K": [9.1e-05, 0.00091, 0.0091, 0.089], "900 K": [7.1e-05, 0.00071, 0.0071, 0.069]}, "c": {"300 K": [0.00084, 0.0084, 0.083, 0.78], "600 K": [0.00042, 0.0042, 0.042, 0.4], "900 K": [0.00031, 0.0031, 0.03, 0.3]}}, "fermi_level_below_the_valence_band_top_eV": {"300 K": [-0.22, -0.16, -0.1, -0.04], "600 K": [-0.48, -0.36, -0.24, -0.12], "900 K": [-0.75, -0.57, -0.39, -0.21]}, "conductivity_mass_in_electron_masses": {"300 K": [75, 75, 76, 80], "600 K": [140, 140, 140, 150], "900 K": [190, 190, 190, 190]}, "seebeck_mass_in_electron_masses": {"300 K": [15, 15, 15, 14], "600 K": [11, 11, 11, 11], "900 K": [11, 11, 11, 10]}, "highest_power_factor_over_relaxation_time_1e10_W_per_m_K2_s": {"300 K": 2.1, "600 K": 1.7, "900 K": 1.7}, "doping_at_that_power_factor_per_cm3": {"300 K": 1e+21, "600 K": 1e+21, "900 K": 1e+21}, "seebeck_coefficient_at_that_power_factor_microvolt_per_K": {"300 K": 247, "600 K": 299, "900 K": 345}, "gap_of_these_bands_eV": 7.21}, "ground_state": {"method": "r²SCAN", "program": "dft", "energy_above_hull_meV_per_atom": 0, "magnetic_order": "none"}, "notes_on_the_results": {"notes": ["The holes are so heavy that they may hop rather than move in bands, which the calculation assumes.", "The bands are r²SCAN's, corrected by a fit to HSE06's own levels at 23 k-points. Near the edges the fit misses a point that is left out of it by about 1 meV, on average.", "The bands have a gap of 7.21 eV, against a gap of 5.52 eV in r²SCAN with spin–orbit coupling.", "Within 0.3 eV of their top, the valence bands have maxima at M (one valley), at Γ (one valley, shared by 2 bands, 0.02 eV lower), at Γ (one valley, 0.06 eV lower), at Γ (one valley, 0.07 eV lower) and further off at other points. Near the valence band's top the fit misses one of HSE06's own levels by 27 meV, so a valley there may be only the fit's, and the holes' masses and coefficients may be well off. Valleys with a barrier of under 15 meV between them count as one.", "The highest power factor is sought among the dopings of 10¹⁷ to 10²¹ per cm³ that give the coefficient the carriers' own sign, and leave the Fermi level within 0.5 eV of the gap. At 300, 600 and 900 K it is still rising at one of those limits."]}, "run_times": {"this_property": ["r²SCAN+SOC single point with band energies, 4 runs (27 atoms, 36 k-points): from 34 s (bands at 6 k-points) to 1.8 min (bands at 40 k-points) on 16 vCPUs (Intel Xeon), summing to 4.2 min.", "Gaussian-process model of a hybrid's correction to the bands, 3 runs: 1 to 2 s each on 4 vCPUs (AMD EPYC), summing to 5 s.", "HSE06+SOC single point with band energies, 3 runs (27 atoms, 16 k-points, light settings): from 3.7 min (bands at 6 k-points) to 5.7 min (bands at 5 k-points) on 32 vCPUs (Intel Xeon), summing to 14 min.", "BoltzTraP2, band interpolation and Boltzmann transport (27 atoms, 72 bands, 23 irreducible k-points): 14 s on 4 vCPUs (AMD EPYC).", "BoltzTraP2, band interpolation and search for valleys (27 atoms, 72 bands, 23 irreducible k-points): 4 s on 4 vCPUs (AMD EPYC).", "Together these used 8.8 vCPU-hours."]}}